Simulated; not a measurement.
{"formula": "BaCu2Se3", "space_group": "P2_1/m", "property": "band gap", "method": {"name": "HSE06, without phonons or spin–orbit coupling", "program": "dft", "known_error": "In our tests HSE06 closed several narrow gaps, of up to 0.3 eV, and an optical one of 0.75 eV. A zero can also be false where the real crystal has a lower symmetry."}, "notes": ["The calculation keeps the crystal's symmetry, so it could miss a gap that needs orbitals or charges to order, or atoms to pair."], "values": {"band_gap_eV": 0.0}, "structure": {"cell": {"a": 4.634, "b": 4.766, "c": 13.016, "beta": 96.57}, "sites": [["Ba", "2e", 0.151, 0.25, 0.2901], ["Cu", "2e", 0.1769, 0.25, 0.9154], ["Cu", "2e", 0.269, 0.25, 0.568], ["Se", "2e", 0.3826, 0.25, 0.7579], ["Se", "2e", 0.7482, 0.25, 0.4992], ["Se", "2e", 0.8643, 0.25, 0.0449]], "relaxed_in": "r²SCAN", "starting_structure": "a calculated one from the Alexandria database"}, "ground_state": {"method": "r²SCAN", "program": "dft", "energy_above_hull_meV_per_atom": 50, "band_gap_eV": 0.0, "magnetic_order": "none"}, "run_times": {"this_property": ["HSE06 single point with band energies (12 atoms, 60 k-points, bands at 8 k-points): 83 s on 16 vCPUs (Intel Xeon).", "HSE06 single point (12 atoms, 60 k-points): 32 s on 16 vCPUs (AMD EPYC).", "Together these used 31 vCPU-minutes."]}}